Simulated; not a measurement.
{"formula": "Nb4N3", "space_group": "I4/mmm", "property": "phonon-limited electrical resistivity", "method": {"name": "Harmonic phonons and their coupling to the electrons by linear response in r²SCAN, without spin–orbit coupling, and then the Boltzmann equation, whose result our own script scales to the converged plasma energy", "program": "dft", "known_error": "In our tests it gave 0.35 to 1.6 times the measured resistivities of 37 compounds, and typically 0.85 times."}, "notes": ["The mesh of phonons stands for a supercell 12 Å wide. The electrons' smearing of 0.4 eV, with which the phonons were calculated, can hide a weak charge-density wave. For the sums over the Fermi surface, the phonons and their coupling were interpolated onto a much denser mesh.", "The resistivity that is given without an axis is the inverse of the conductivity's mean over directions, the mean free path is a mean too, and the plasma energy a root mean square.", "In our tests on 20 superconductors, λ in r²SCAN was typically 1.5 times the value inferred from experiment."], "values": {"resistivity_300K_microohm_cm": 36, "resistivity_by_axis_300K_microohm_cm": {"a": 33, "c": 44}, "resistivity_rise_300K_percent_per_K": 0.38, "resistivity_77K_microohm_cm": 5.3, "resistivity_of_8nm_wire_along_best_of_three_axes_300K_microohm_cm": 46, "current_weighted_mean_free_path_300K_nm": 3.4, "drude_lifetime_300K_fs": 4.5, "electronic_thermal_conductivity_by_wiedemann_franz_300K_W_per_m_K": 20, "plasma_energy_eV": 5.5, "plasma_energy_by_axis_eV": {"a": 6.0, "c": 4.4}, "root_mean_square_fermi_speed_1e6_m_per_s": 0.62, "states_of_both_spins_at_fermi_level_per_eV_per_atom": 0.35, "electron_phonon_coupling_lambda": 0.88, "transport_electron_phonon_coupling": 1.21, "phonon_energy_below_which_half_of_the_transport_coupling_lies_meV": 17, "phonon_energy_below_which_half_of_the_resistivity_at_77K_lies_meV": 16}, "measured": ["Measured on NbN0.75 (alloy): resistivity 109 μΩ cm (300 K)."], "structure": {"cell": {"a": 4.397, "c": 8.61}, "sites": [["Nb", "4c", 0, 0.5, 0], ["Nb", "4e", 0, 0, 0.2596], ["N", "2a", 0, 0, 0], ["N", "4d", 0, 0.5, 0.25]], "relaxed_in": "r²SCAN", "starting_structure": "a calculated one from the Materials Project"}, "ground_state": {"method": "r²SCAN", "program": "dft", "energy_above_hull_meV_per_atom": 80, "magnetic_order": "none"}, "notes_on_the_results": {"notes": ["In μΩ cm, the resistivity is 1207 times the transport coupling, λ_tr, over the square of the plasma energy in eV, times 0.92 for how fully 300 K excites the phonons, and times 0.82 for the rest: the current favours the states that scatter least, and the bands change within kT of the Fermi level. The rise with temperature and the value at 77 K are by Ziman's formula, which at 77 K lay 10 to 80% above the full Boltzmann equation in our tests.", "The wire is a square one along a, the best of three directions at right angles, whose walls scatter every electron diffusely. Wires in other directions may differ: in our two tests on cubic metals, they gave up to 7% more in NiAl, and about twice as much in ReO₃.", "The mean free path isn't scaled to the converged plasma energy, and its convergence with the mesh for the Fermi surface wasn't checked. With an eighth of the points on the mesh for the Fermi surface, the resistivity comes out 3% higher, and changes by up to 5% along single directions, and the wire's differs by 2%. The full mesh's density of states is within 3% of the converged one. The phonons' own mesh wasn't refined. At q = (0.5, 0, 0.5) in the reciprocal axes of the cell that is given, where a distortion would double the primitive cell, the phonons are merely interpolated, so an instability there could be missed."]}, "run_times": {"this_property": ["r²SCAN single point, 2 runs (7 atoms): 4 s (128 k-points) and 9 s (1,024 k-points) on 4 vCPUs (AMD EPYC).", "r²SCAN relaxation (7 atoms, 432 k-points, 4 steps): 11 s on 4 vCPUs (AMD EPYC).", "r²SCAN DFPT electron–phonon coupling with its ground state, Boltzmann resistivity and Eliashberg equations (7 atoms, 432 k-points, 16-point q-mesh, 8,192-point fine k- and q-mesh): 49 min on 60 vCPUs (Intel Xeon).", "Together these used 49 vCPU-hours."]}}